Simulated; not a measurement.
{"formula": "V2OF7", "space_group": "Pc", "property": "effective masses", "method": {"name": "r²SCAN+U+rVV10 without spin–orbit coupling or phonons, as the bare bands' conductivity masses, averaged over each edge's carriers at 300 K", "program": "The DFT code and BoltzTraP2 26.3.1"}, "notes": ["A carrier's mass is the harmonic mean over directions.", "The distance to the next band is the least at one k-point, among the states within 0.1 eV of the edge.", "A density-of-states mass is that of one band with both spins which would hold as many carriers.", "The moments are held in their order, which a real crystal may have lost at 300 K. Another order, even of nearly the same energy, can halve or double a heavy mass.", "Values are capped at 50 mₑ. A heavier mass is only rough, and the interpolation's noise can make it far too light.", "These masses can depend strongly on the U, and with the same U two codes differed by a quarter in one of our tests. Real carriers in such a crystal may hop as small polarons, which are left out.", "Coordinates of k are in the reciprocal axes of the conventional cell.", "The remaining notes are on the crystal's structure and ground state.", "In our tests on five chlorides and bromides, the gap in r²SCAN with a U was up to 1.5 eV too narrow. We have tested no fluoride, whose gap may be several eV too narrow.", "r²SCAN+U+rVV10 can choose the wrong magnetic order, or give one to a crystal that really has none.", "A U can give moments to a compound with one d electron that really has none, as it does the metal SrVO₃, and VO₂, whose ions really pair."], "caution": "Some of these results are doubtful; see the notes after them.", "structure": {"cell": {"a": 5.314, "b": 4.867, "c": 9.236, "beta": 105.73}, "sites": [["V", "2a", 0, 0.0574, 0], ["V", "2a", 0.3725, 0.5691, 0.2429], ["O", "2a", 0.2529, 0.086, 0.6118], ["F", "2a", -0.2243, -0.0207, 0.0968], ["F", "2a", 0.1577, 0.2484, 0.8625], ["F", "2a", 0.0589, 0.5898, 0.6032], ["F", "2a", 0.3893, 0.286, 0.3561], ["F", "2a", 0.5411, 0.4768, 1.117], ["F", "2a", 0.6638, 0.2646, 0.8633], ["F", "2a", 0.9055, 0.1966, 0.3666]], "relaxed_in": "r²SCAN+U+rVV10 (U = 1 eV on V)", "starting_structure": "a calculated one from the Alexandria database"}, "values": {"electron_mass_mₑ": 20, "electron_masses_by_direction_mₑ": {"at 4° from the normal to the ab plane": 12, "along b": 29, "at 4° from a": 31}, "electron_density_of_states_mass_mₑ": 12, "effective_density_of_conduction_states_at_300_K_per_cm3": 1.1e+21, "conduction_bottom_at": "near k = (0.5, 0.37, 0)", "distance_to_the_next_conduction_band_of_its_spin_eV": 0.0, "distance_to_the_conduction_bottom_of_the_other_spin_eV": 0.19, "hole_mass_mₑ": 29, "hole_masses_by_direction_mₑ": {"at 5° from a": 17, "at 5° from the normal to the ab plane": 30, "along b": "over 50"}, "hole_density_of_states_mass_mₑ": 17, "effective_density_of_valence_states_at_300_K_per_cm3": 1.7e+21, "valence_top_at": "near k = (0.36, 0.5, −0.24)", "distance_to_the_next_valence_band_of_its_spin_eV": 0.0, "distance_to_the_valence_top_of_the_other_spin_eV": 2.14}, "ground_state": {"method": "r²SCAN+U+rVV10", "program": "dft", "energy_above_hull_meV_per_atom": 26, "magnetic_order": "ferromagnetic", "kind_of_order_is_decided_in_this_method": false}, "notes_on_the_results": {"notes": ["The conduction band comes within 0.02 eV of its bottom at the zone-boundary point k = (0.5, 0.5, 0) too.", "The valence band comes within 0.02 eV of its top at the zone-boundary point k = (0.5, 0.5, 0) too.", "Holes, whose edge lies at a point near k = (0.36, 0.5, −0.24): 17.3 mₑ at 5° from a, 30.0 at 5° from the normal to the ab plane and 82 along b, with a harmonic mean of 29.0. Their band comes within 0.02 eV of that edge at the zone-boundary point k = (0.5, 0.5, 0), where the gap counts as direct. Their density-of-states mass, that of one band with both spins which would hold as many carriers as all their valleys do, is 16.6 mₑ. At the edge's own wavevector, the next band of its spin lies 0.05 eV lower. Among the states within 0.1 eV of the edge, that vertical distance falls to zero. The other spin's edge lies about 2.14 eV lower.", "The gap of these bands, 1.40 eV, is well under HSE06's, 3.11, but HSE06 can overstate the gaps of such compounds, so either may be the nearer.", "The remaining notes are on the crystal's structure and ground state.", "The crystal's relaxation moved far from the starting structure.", "The crystal's strongest bonds, judged by their lengths, formed chains before its relaxation, and now form a three-dimensional network.", "The magnetic order is undecided, since the lowest states are too close to rank with confidence.", "The gap depends on the order: in r²SCAN+U+rVV10 and on the same k-points, another state, with opposed spins and no net moment, has a gap that is 0.07 eV wider."], "on_the_method": {"known_error": "We have no test on magnets or on bands as narrow as its electrons' and holes', whose masses depend strongly on the functional and the U, and whose real carriers often hop as small polarons."}}, "run_times": {"this_property": ["r²SCAN+U+rVV10 single point with band energies, 6 runs (20 atoms, 168 k-points, spin-polarised): from 21 s (bands at 2 k-points) to 92 s (bands at 320 k-points) on 16 vCPUs, summing to 5.0 min.", "BoltzTraP2, band interpolation and Boltzmann transport (20 atoms, 11 bands, 342 irreducible k-points): 16 s on 4 vCPUs (AMD EPYC).", "Together these used 81 vCPU-minutes."]}}